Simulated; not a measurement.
{"formula": "LaCo2Ru", "space_group": "R-3m", "property": "magnetocrystalline anisotropy and orbital moments", "method": {"name": "r²SCAN with spin–orbit coupling, in the projected form, by second variation, summed by tetrahedra", "program": "dft", "known_error": "On 20 ferromagnetic metals in our tests, given their measured structures and orders, it had the measured easy direction for 16 and the anisotropy constant within a factor of two for 10, but another order can reverse its sign. r²SCAN has no unique form for spins that can tilt. On 60 random magnets with small cells, in the DFT code but with smearing, older PAW data and coarser k-meshes, the spin–orbit part in its multicollinear form, which we trust less, differed from the projected form's by a median of 21%, and had the other sign for 6. In the projected form, second variation came within 10% of self-consistent runs for 56 of the 58 of those that had both."}, "notes": ["The anisotropy is for 0 K, and includes the dipolar energy. We haven't tested the orbital moments against measurements.", "The remaining notes are on the crystal's structure and ground state.", "r²SCAN puts the magnetic metals Cr, Fe and Co too low in energy beside many of their compounds, so one that has been made can seem unstable, most of all where that element is among its competing phases.", "r²SCAN can give a metal moments that are too large, or that the real one lacks, and can choose the wrong order."], "structure": {"cell": {"a": 4.18, "c": 15.049}, "sites": [["La", "3a", 0, 0, 0], ["Co", "6c", 0, 0, 0.1873], ["Ru", "3b", 0, 0, 0.5]], "relaxed_in": "r²SCAN", "starting_structure": "a calculated one from the Alexandria database"}, "values": {"anisotropy_constant_MJ_per_m3": 0.49, "anisotropy_energy_meV_per_magnetic_atom": 0.12, "easy_axis": "c", "direction_is_clear_of_the_k_point_error": true, "orbital_moments_μB": {"spins along c": {"Co": 0.048, "Ru": 0.008}, "spins along a": {"Co": 0.082, "Ru": 0.03}}}, "ground_state": {"method": "r²SCAN", "program": "dft", "energy_above_hull_meV_per_atom": 103, "magnetic_order": "antiferromagnetic"}, "notes_on_the_results": {"notes": ["In the calculated order, spins are parallel out to 4.87 Å, and opposed in all of the Co–Co pairs at 5.01 Å and in all at 5.57 Å. The real crystal's pattern can be another.", "Spin–orbit coupling is added to the collinear state by second variation. In r²SCAN the spin moments within atomic spheres are Co ±1.57, Ru ±0.69 μB. The magnetic atoms are taken to be those of Co.", "The easy axis is c. Spins at right angles to it, along a, cost 0.117 meV per magnetic atom more, so K = 0.49 MJ/m³, to within about 0.07 from the k-points and how they are summed.", "In meV per magnetic atom, the energy along a less that along c is made of +0.207 from spin–orbit coupling in second variation with smearing, −0.034 from removing the smearing and −0.057 from the dipolar fields between the atoms (without a sample's shape). Half the change in each element's spin–orbit energy is La +0.016, Co −0.278, Ru +0.468. That splits what two elements cause together equally between them, and would add up to the first part if second order were exact.", "Orbital moments are means over a site's atoms, projected on orthogonalised (Löwdin) atomic orbitals, in second variation, and positive where parallel to the atom's spin.", "The dipolar part is summed over the spin density of the run without spin–orbit coupling. It leaves out each atom's field on itself, taking an atom to be all the points that lie nearest to it. With touching spheres as the atoms, it would be −0.058 meV per magnetic atom, in place of −0.057.", "In its projected form, r²SCAN sees the spin density only along the direction that is being tested, so a tilt of the spins away from that direction has no exchange field.", "The finest k-mesh has 10,584 points. The directions' energies are summed on it by tetrahedra, which have no smearing but converge more slowly with the k-mesh. The density, the spin and orbital moments and the elements' shares have a Gaussian smearing of 0.1 eV. The PAW data and the cutoff, of 561 eV, are the defaults of the DFT code."]}, "run_times": {"this_property": ["r²SCAN single point (8 atoms, 392 k-points, spin-polarised): 27 s on 4 vCPUs (Intel Xeon).", "NumPy and SciPy, dipolar sum over the spin density: 4 s on 4 vCPUs (Intel Xeon).", "r²SCAN single point with force-theorem magnetic anisotropy, continued from the converged state, 3 runs (8 atoms, 392 k-points, spin-polarised): from 99 s to 14 min (10,584-point k-mesh for the non-self-consistent bands) on 4 vCPUs (Intel Xeon), summing to 21 min.", "Together these used 86 vCPU-minutes."]}}